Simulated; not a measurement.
{"series": "β-hydride elimination, as the reaction changes (crystal: GaAs; face: (110); cover of the other sites: none; site: two bonded surface atoms; other atom's group: nothing)", "what_changes": "the reaction", "about": "These values are gathered from the members' own records, and the series may have further members that aren't given here. A pair of members is compared in the methods that have both. The methods disagree on it if two put it in opposite orders, each by more than any stated margin, and it's otherwise too close to tell if one is within that margin. Signs are counted likewise. A percentage is null where the mean size is within the margin. Agreement between methods doesn't show that they're right.", "quantities": [{"quantity": "the reaction energy, in eV", "methods_and_checks": ["Plane-wave PAW DFT on slabs in the DFT code, with no zero-point terms. A learned potential proposed the structures, r²SCAN+rVV10 converged them, and any other method is a single point on those. Too few measurements were found to check this sort of step. Against 2 barriers to ethylene's leaving from ethyl groups on Si(001), with and without Ge, with zero-point terms added and the lowest of our mechanisms for each, r²SCAN+rVV10 was off by 0.06 eV on average (3% of their mean size), and too high in 1. On the same structures the error was 0.17 eV (9%) in HSE06-D3(BJ), 0.16 eV (8%) in rev-vdW-DF2, 0.59 eV (31%) in RPBE. Both references rest on desorption peaks with an assumed prefactor, and are uncertain by about 15%. RPBE has no dispersion term, so can put a state that dispersion binds, as it does a large adsorbed molecule, far too high. The methods' agreement is therefore also counted without it."], "members": [{"member": "C(CH₃)₃* → H* + CH₂C(CH₃)₂(g), at two bonded surface atoms (Ga–C(CH₃)₃ and bare As)", "note": "Its own record lists a doubt.", "r²SCAN+rVV10": 1.12, "HSE06-D3(BJ)": 1.26, "rev-vdW-DF2": 1.0, "RPBE": 0.24}, {"member": "C₂H₅* → H* + C₂H₄(g), at two bonded surface atoms (Ga–C₂H₅ and bare As)", "r²SCAN+rVV10": 1.53, "HSE06-D3(BJ)": 1.6, "rev-vdW-DF2": 1.36, "RPBE": 0.99}], "agreement": {"margin": 0.03, "all methods but RPBE": {"on_each_member's_sign": {"agree": 2, "disagree": 0}, "on_each_pair's_order": {"agree": 1, "disagree": 0}}, "all methods": {"on_each_member's_sign": {"agree": 2, "disagree": 0}, "on_each_pair's_order": {"agree": 1, "disagree": 0}}, "HSE06-D3(BJ) against r²SCAN+rVV10": {"on_each_member's_sign": {"agree": 2, "disagree": 0}, "on_each_pair's_order": {"agree": 1, "disagree": 0}, "mean_difference": 0.105, "mean_absolute_difference_as_percent_of_the_mean_size": 7.9, "mean_absolute_difference_in_changes_between_members_as_percent_of_their_mean_size": 17.1}, "rev-vdW-DF2 against r²SCAN+rVV10": {"on_each_member's_sign": {"agree": 2, "disagree": 0}, "on_each_pair's_order": {"agree": 1, "disagree": 0}, "mean_difference": -0.145, "mean_absolute_difference_as_percent_of_the_mean_size": 10.9, "mean_absolute_difference_in_changes_between_members_as_percent_of_their_mean_size": 12.2}, "RPBE against r²SCAN+rVV10": {"on_each_member's_sign": {"agree": 2, "disagree": 0}, "on_each_pair's_order": {"agree": 1, "disagree": 0}, "mean_difference": -0.71, "mean_absolute_difference_as_percent_of_the_mean_size": 53.6, "mean_absolute_difference_in_changes_between_members_as_percent_of_their_mean_size": 82.9}}}]}